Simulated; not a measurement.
{"formula": "MnAuI6", "space_group": "C2/m", "property": "magnetic ground state among collinear orders", "method": {"name": "r²SCAN+U+rVV10 (U = 1.7 eV on Mn)", "program": "dft", "known_error": "On oxides and halides with a U in our tests, it told rightly whether a magnet has a net moment or is an antiferromagnet in 158 of 184, missed measured ordered moments by 0.3 μB on average, and gave an order to 10 of 11 that really have none. Its competing phases and elements may have used any of our builds. Put on one zero, their energies agreed within 0.13 meV per atom in nine of ten, but about one magnetic run in fifty ended in another state."}, "notes": ["The moments are spins alone, and a site's is that within a sphere whose radius is about 0.4 of its atom's shortest bond.", "A label such as I1 counts that element's sites, in the structure's order.", "The values with spin–orbit coupling rest on a further run, with no atom moved and the spins started along c. All the others leave it out.", "The polarisation is averaged over about 0.1 eV.", "Moments that are too large can reverse the polarisation's sign, as they do in iron."], "caution": "Some of these results are doubtful; see the notes after them.", "values": {"magnetic_order": "ferromagnetic", "kind_of_order_is_decided_in_this_method": true, "net_moment_μB_per_formula_unit": 4.02, "magnetisation_T": 0.15, "site_moments_μB": {"Mn": 4.36, "I1": -0.13, "I2": -0.03}, "spin_polarisation_at_fermi_level_percent": 77, "with_spin_orbit": {"sizes_of_spin_moments_μB": {"Mn": 4.37}, "net_spin_moment_μB_per_formula_unit": 4.17}, "without_it_on_the_same_k_points": {"sizes_of_spin_moments_μB": {"Mn": 4.36}, "net_spin_moment_μB_per_formula_unit": 4.03}, "list_of_orders": [{"order": "parallel spins", "energy_meV_per_magnetic_atom": 0}, {"order": "spins opposed in none of the Mn–Mn pairs at 6.34 Å and all at 7.75 Å", "energy_meV_per_magnetic_atom": 4.8}, {"order": "spins opposed in all of the Mn–Mn pairs at 6.34 Å and all at 7.75 Å", "energy_meV_per_magnetic_atom": 9.3}, {"order": "spins opposed in all of the Mn–Mn pairs at 6.34 Å and none at 7.75 Å", "energy_meV_per_magnetic_atom": 11.4}]}, "structure": {"cell": {"a": 9.041, "b": 8.869, "c": 7.751, "beta": 101.63}, "sites": [["Mn", "2a", 0, 0, 0], ["Au", "2c", 0, 0, 0.5], ["I", "4i", 0.2945, 0, 0.9677], ["I", "8j", 0.0762, 0.2131, 0.2919]], "relaxed_in": "r²SCAN+U+rVV10 (U = 1.7 eV on Mn)", "starting_structure": "a calculated one from the Alexandria database"}, "ground_state": {"method": "r²SCAN+U+rVV10", "program": "dft", "energy_above_hull_meV_per_atom": 93}, "notes_on_the_results": {"notes": ["By their coarse meshes of k-points, the list's energies can be several meV off.", "This is the lowest state found from 13 collinear starts. The list's distances and energies, per Mn, are from rougher runs with fewer k-points, on the structure relaxed from parallel spins. With the full k-points, and relaxed only where that promised a gain, the best other state lies 6.6 meV per Mn higher. The list leaves out further states, from +31 up.", "The electrons with a U may settle in several states, and this is the lowest that a search found in this cell.", "The minority spin has a gap of 0.98 eV, with the Fermi level within 0.05 eV of its lower edge.", "The crystal comes out as a metal with its U, which suits insulators: a U favours moments, and an order of charges or orbitals that would open a gap can be missed."]}}